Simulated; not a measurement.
{"film": "amorphous SiO₂ with one OH group to six Si", "guest": "Fe", "charge": "0", "method": "Plane-wave PAW DFT in our DFT code, at Γ, in fixed periodic cells with one added atom of the guest. Many starts were proposed by a learned potential, and r²SCAN found every structure here, with a cutoff of 330 eV, coarse grids and a held total spin. Energies are single points at those structures, with a free spin and the program's search for lower electronic states, in r²SCAN, r²SCAN+rVV10 and PBEsol at 570 eV, and in HSE06 and DD-PBE0 at 510 eV. (The cutoffs are smooth, and the program's warnings quote their upper ends, 10% higher.) Another method may prefer another site, spin or path than r²SCAN's. DD-PBE0 is PBE0 with 1/ε∞ of exact exchange, here 0.47. A full shell with a wide gap was tested for a magnetic state only in r²SCAN. There is no spin–orbit coupling, and no thermal or zero-point term. A cell's highest filled and lowest empty Kohn–Sham levels are given where they lie at the guest, shifted for its images, which can put them outside the gap.", "cells": "The film is modelled by 5 periodic cells, with no surface, which were chosen from 12 for a low energy and a wide gap. Each was built from chosen groups, with no dangling bond, by Wooten, Winer and Weaire's bond switching on our own rough springs, at a chosen 2.15 g/cm³, so its chemistry is assumed, and a deposited film has more defects. The learned potential PET-MAD-S 1.6 then relaxed each, with or without a brief anneal, and kept whichever of 60 or more local disturbances lowered it, and r²SCAN+rVV10 relaxed it to zero stress. This record uses 3 of them.", "check_against_measurements": "This film and charge haven't been checked. In the method's main check, which it missed, singly charged ions' barriers in SiO₂ and As₂Se₃ were about a quarter too low. Six looser comparisons were from 56% too low to 31% too high, and four disputed or doubtful measurements were missed by factors of 2 to 9.", "known_errors": "Cells' barriers scatter by a median 21% of their mean. A missed chain leaves a barrier too high, and a missed site too low. Searched twice as hard from another seed, 11 barriers under 2.8 eV moved by a mean of 7% (37% at worst). Higher ones are usually too high: 11 moved by a mean of 12% (39% at worst), mostly downwards. The RPA, at r²SCAN's structures, differed from 113 full shells' barriers by a mean of 4%, and VASP's r²SCAN from 14 barriers by 1%. In cells four times as large, 9 barriers at charge +1 moved by a mean of 1.4%, and 3 other saddles weren't found again. Real films have rarer and deeper traps, and other defects, than a few small cells do.", "film_alone": {"atoms_in_a_cell": {"Si": 36, "O": 75, "H": 6}, "density_g_per_cm3": 2.2, "r²SCAN_permittivity_at_Γ_as_a_median_of_three_cells": {"static": 3.94, "optical": 2.13}, "gap_at_Γ_eV": {"r²SCAN": 6.36, "r²SCAN+rVV10": 6.23, "PBEsol": 5.64, "HSE06": 7.5, "DD-PBE0": 10.59}}, "definitions": "A cell's barrier is the highest top on the lowest chain of hops found that takes the guest from its lowest site to a site at least 10 Å away, and counts from the lowest site. The search, in r²SCAN, pulled the guest from the low sites in many directions, ran elastic bands between some of them, converged the saddles that mattered, and relaxed to both sides of each. The other methods were run only at the first site and r²SCAN's one or two highest tops, so they can miss their own highest. It's that atom's own barrier, with no field and no other defect. The charge is the whole cell's, and the barrier has no correction for its images. The film's strain energy is that of its atoms as they stand, with the guest taken away, over the untouched film. Its lasting change compares the last site with the first, each emptied and relaxed. Two of the film's atoms count as bonded up to 0.33 Å over their covalent radii's sum, unless both are Si, Ge, B or P and they share two or more N, O or C neighbours. A bond is listed as broken or made only if their distance also changes by over 0.5 Å, and a metal's contacts with metals, Si or Ge aren't listed.", "this_charge's_mean_energy_over_the_stablest_at_mid-gap_eV": {"r²SCAN": 0.0, "HSE06": 0.0}, "mean_barrier_eV": {"r²SCAN": 2.72, "r²SCAN+rVV10": 2.7, "PBEsol": 2.44, "HSE06": 2.61, "DD-PBE0": 2.7}, "methods_spread_percent_of_r²SCAN's": 10, "methods_agree_on_the_cells'_order": false, "rates": {"about": "log₁₀ of the rate a second of such a move, from each method's mean barrier, with an assumed prefactor of 10¹³ a second, no field, and the film and the charge unchanged. An error of 0.2 eV is 1.5 powers of ten at 400 °C.", "100 °C": {"r²SCAN": -23.7, "r²SCAN+rVV10": -23.5, "PBEsol": -20.0, "HSE06": -22.3, "DD-PBE0": -23.5, "r²SCAN's_slowest_and_fastest_cells": [-27.1, -21.2]}, "400 °C": {"r²SCAN": -7.4, "r²SCAN+rVV10": -7.2, "PBEsol": -5.3, "HSE06": -6.5, "DD-PBE0": -7.2, "r²SCAN's_slowest_and_fastest_cells": [-9.2, -6.0]}}, "by_cell": {"cell 1": {"search": "14 paths that a learned potential proposed, 561 pulls (87 of them drawing together atoms of the film that had lost a bond) and 20 bands met 323 sites and 81 converged saddles, in 30,488 force calls, of which the last 4,331 gained little or nothing. It had gone on from a lower site that was found after it first ended.", "barrier_eV": {"r²SCAN": 2.65, "r²SCAN+rVV10": 2.65, "PBEsol": 2.41, "HSE06": 2.43, "DD-PBE0": 2.46}, "r²SCAN": {"lowest_site": {"film's_bonds_changed": {"broken": {"O–H": 2}, "made": {"H–H": 1}}, "neighbours_Å": "H 1.85, O 1.88, O 1.90, O 2.23, O 2.46", "guest's_Bader_charge_e": 1.43, "cell's_moment_μB": 4.0, "guest's_Hirshfeld_moment_μB": 3.56, "highest_filled_level": {"over_the_film's_valence_edge_eV": 3.3, "share_on_the_guest": 0.77}, "lowest_empty_level": {"over_the_film's_valence_edge_eV": 4.99, "share_on_the_guest": 0.82}, "film's_strain_energy_eV": 7.24, "atoms_within_3.6_Å_of_the_guest_xyz": "H -0.28 0.11 -1.83; O -0.21 -1.86 0.14; O -1.74 0.62 0.43; H 0.36 0.55 -1.79; O 2.21 0.22 -0.11; O 0.62 1.77 1.60; O -0.06 -0.50 2.66; H 2.57 1.05 -0.47; Si -1.64 -2.40 0.60; Si -3.04 -0.07 -0.15; Si 0.56 0.94 3.01; O -2.89 -1.71 -0.16; Si 3.39 -0.85 0.40; Si 0.24 3.31 1.23"}, "highest_top": {"distance_from_the_lowest_site_Å": 8.1, "film's_bonds_changed_since_then": {"broken": {"Si–O": 1, "O–H": 1, "H–H": 1}, "made": {"Si–O": 2, "O–H": 2}}, "neighbours_Å": "H 1.57, O 2.13, O 2.18", "guest's_Bader_charge_e": 1.17, "cell's_moment_μB": 4.0, "guest's_Hirshfeld_moment_μB": 3.74, "highest_filled_level": {"over_the_film's_valence_edge_eV": 2.11, "share_on_the_guest": 0.95}, "lowest_empty_level": {"over_the_film's_valence_edge_eV": 3.49, "share_on_the_guest": 0.8}, "film's_strain_energy_eV": 7.07, "atoms_within_3.6_Å_of_the_guest_xyz": "H -0.17 -1.02 1.18; O -0.55 0.43 -2.02; O -1.09 1.88 -0.03; O 2.34 -1.18 -0.94; Si -1.37 1.85 -1.67; O 2.50 -1.65 1.61; Si 0.04 -0.14 -3.50; Si 2.57 -2.37 0.19; O -2.25 -2.60 -0.69"}, "hops": [{"top_eV": 1.72, "neighbours_at_the_top_Å": "H 1.62, O 1.87, O 2.33, O 2.39, O 2.48", "next_site_eV": 0.9, "neighbours_there_Å": "H 1.71, O 1.83, O 2.07, O 2.11", "guest_moves_Å": 3.7, "film's_largest_move_Å": 4.7, "lesser_sites_passed": 4}, {"top_eV": 2.3, "top_is": "the highest point of a pull or a band, as no saddle converged", "neighbours_at_the_top_Å": "H 1.66, O 2.14, O 2.18, O 2.21, O 2.35, O 2.57", "next_site_eV": 0.81, "neighbours_there_Å": "H 1.60, O 2.01, O 2.17, O 2.26, O 2.32", "guest_moves_Å": 1.6, "film's_largest_move_Å": 1.4, "lesser_sites_passed": 1}, {"top_eV": 2.03, "neighbours_at_the_top_Å": "H 1.64, O 1.89, O 2.01, O 2.18, O 2.58", "next_site_eV": 1.28, "neighbours_there_Å": "H 1.66, O 1.93, O 2.14, O 2.21, O 2.27", "guest_moves_Å": 1.3, "film's_largest_move_Å": 4.4, "lesser_sites_passed": 1}, {"top_eV": 2.13, "neighbours_at_the_top_Å": "H 1.57, O 2.04, O 2.13, O 2.21", "next_site_eV": 0.9, "neighbours_there_Å": "H 1.61, O 2.08, O 2.21, O 2.28, O 2.29, O 2.55", "guest_moves_Å": 1.9, "film's_largest_move_Å": 2.6, "lesser_sites_passed": 1}, {"top_eV": 2.45, "top_is": "the highest point of a pull or a band, as no saddle converged", "neighbours_at_the_top_Å": "H 1.58, O 1.87, O 2.50, O 2.53, O 2.54", "next_site_eV": 1.12, "neighbours_there_Å": "H 1.61, O 2.06, O 2.07, O 2.11", "guest_moves_Å": 0.4, "film's_largest_move_Å": 4.1, "lesser_sites_passed": 3}, {"top_eV": 2.65, "neighbours_at_the_top_Å": "H 1.57, O 2.13, O 2.18", "next_site_eV": 2.21, "neighbours_there_Å": "H 1.58, O 2.08, O 2.25, O 2.32", "guest_moves_Å": 8.2, "film's_largest_move_Å": 7.5, "lesser_sites_passed": 8}], "film's_bonds_changed_at_the_end": {"broken": {"Si–O": 1, "O–H": 1, "H–H": 1}, "made": {"Si–O": 2, "O–H": 2}}, "lasting_change_in_the_film_eV": -2.72}}, "cell 2": {"search": "11 paths that a learned potential proposed, 539 pulls (55 of them drawing together atoms of the film that had lost a bond) and 10 bands met 277 sites and 71 converged saddles, in 26,920 force calls, of which the last 7,554 gained little or nothing.", "barrier_eV": {"r²SCAN": 2.97, "r²SCAN+rVV10": 2.95, "PBEsol": 2.84, "HSE06": 2.85, "DD-PBE0": 2.9}, "r²SCAN": {"lowest_site": {"film's_bonds_changed": {"broken": {"O–H": 2}, "made": {"H–H": 1}}, "neighbours_Å": "H 1.80, H 1.82, O 1.82, O 1.86, O 2.29", "guest's_Bader_charge_e": 1.4, "cell's_moment_μB": 4.0, "guest's_Hirshfeld_moment_μB": 3.53, "highest_filled_level": {"over_the_film's_valence_edge_eV": 3.02, "share_on_the_guest": 0.79}, "lowest_empty_level": {"over_the_film's_valence_edge_eV": 5.17, "share_on_the_guest": 0.82}, "film's_strain_energy_eV": 6.99, "atoms_within_3.6_Å_of_the_guest_xyz": "H 0.32 1.48 0.97; H 0.60 0.92 1.45; O 1.30 0.11 -1.28; O -1.73 -0.55 -0.40; O 0.47 -1.91 1.18; Si -2.06 -0.38 -1.95; O -1.67 2.61 -0.22; O -1.67 1.14 -2.43; Si 1.04 -3.03 0.09; O 0.13 -3.00 -1.22; O 0.07 -0.34 3.31; Si 2.15 0.11 -2.60; Si 0.21 -1.89 2.81; O -1.22 -1.42 -2.87"}, "highest_top": {"distance_from_the_lowest_site_Å": 3.7, "film's_bonds_changed_since_then": {"broken": {"H–H": 1}, "made": {"O–H": 1}}, "neighbours_Å": "H 1.60, O 2.09, O 2.26", "guest's_Bader_charge_e": 1.23, "cell's_moment_μB": 4.0, "guest's_Hirshfeld_moment_μB": 3.69, "highest_filled_level": {"over_the_film's_valence_edge_eV": 2.22, "share_on_the_guest": 0.92}, "lowest_empty_level": {"over_the_film's_valence_edge_eV": 3.74, "share_on_the_guest": 0.84}, "film's_strain_energy_eV": 7.18, "atoms_within_3.6_Å_of_the_guest_xyz": "H 0.77 0.23 -1.38; O -1.76 -1.10 0.29; O 1.45 1.03 1.39; O -2.06 1.22 1.11; H 0.95 1.67 -1.94; O -2.15 0.07 -1.93; Si -2.42 -0.30 1.59; Si -2.53 -1.30 -1.19; H -1.81 1.86 1.80; O -1.48 -0.61 2.86; Si 2.99 0.38 1.42; Si 1.00 2.51 2.08; O 3.47 0.12 -0.09; O 0.74 -3.38 -0.69; O 1.10 2.61 -2.15"}, "hops": [{"top_eV": 1.23, "neighbours_at_the_top_Å": "H 1.76, O 1.82, H 1.85, O 2.27", "next_site_eV": 0.77, "neighbours_there_Å": "H 1.60, O 1.85, O 2.26, O 2.44", "guest_moves_Å": 1.0, "film's_largest_move_Å": 3.4, "lesser_sites_passed": 2}, {"top_eV": 1.68, "top_is": "the highest point of a pull or a band, as no saddle converged", "neighbours_at_the_top_Å": "H 1.62, O 1.89, O 2.49", "next_site_eV": 0.94, "neighbours_there_Å": "H 1.63, O 1.88, O 2.28, O 2.57", "guest_moves_Å": 2.0, "film's_largest_move_Å": 3.9, "lesser_sites_passed": 1}, {"top_eV": 2.97, "neighbours_at_the_top_Å": "H 1.60, O 2.09, O 2.26", "next_site_eV": 2.69, "neighbours_there_Å": "H 1.61, O 2.18, O 2.22, O 2.26", "guest_moves_Å": 3.0, "film's_largest_move_Å": 1.0}, {"top_eV": 2.94, "neighbours_at_the_top_Å": "H 1.60, O 2.07, O 2.10", "next_site_eV": 2.4, "neighbours_there_Å": "H 1.60, O 2.10, O 2.12", "guest_moves_Å": 3.7, "film's_largest_move_Å": 6.3, "lesser_sites_passed": 3}, {"top_eV": 2.9, "neighbours_at_the_top_Å": "H 1.61, O 2.17, O 2.32", "next_site_eV": 0.76, "neighbours_there_Å": "H 1.63, O 1.84, O 2.33, O 2.54", "guest_moves_Å": 2.9, "film's_largest_move_Å": 1.4, "lesser_sites_passed": 4}, {"top_eV": 0.97, "top_is": "the highest point of a pull or a band, as no saddle converged", "neighbours_at_the_top_Å": "H 1.63, O 1.83", "next_site_eV": 0.79, "neighbours_there_Å": "H 1.61, O 1.84, O 2.33, O 2.51", "guest_moves_Å": 1.0, "film's_largest_move_Å": 1.4, "lesser_sites_passed": 1}], "film's_bonds_changed_at_the_end": {"broken": {"H–H": 1}, "made": {"O–H": 1}}, "lasting_change_in_the_film_eV": -6.35}}, "cell 3": {"search": "5 paths that a learned potential proposed, 342 pulls (74 of them drawing together atoms of the film that had lost a bond) and 9 bands met 209 sites and 40 converged saddles, in 18,572 force calls, of which the last 4,033 gained little or nothing.", "barrier_eV": {"r²SCAN": 2.53, "r²SCAN+rVV10": 2.5, "PBEsol": 2.06, "HSE06": 2.56, "DD-PBE0": 2.73}, "r²SCAN": {"lowest_site": {"film's_bonds_changed": {"broken": {"Si–O": 1, "O–H": 2}, "made": {"Si–O": 1, "H–H": 1}}, "neighbours_Å": "O 1.83, O 1.88, O 2.20, O 2.33", "guest's_Bader_charge_e": 1.41, "cell's_moment_μB": 4.0, "guest's_Hirshfeld_moment_μB": 3.59, "highest_filled_level": {"over_the_film's_valence_edge_eV": 3.52, "share_on_the_guest": 0.89}, "lowest_empty_level": {"over_the_film's_valence_edge_eV": 5.3, "share_on_the_guest": 0.82}, "film's_strain_energy_eV": 6.98, "atoms_within_3.6_Å_of_the_guest_xyz": "O 0.88 0.48 -1.53; O 0.04 -1.88 0.00; O 1.01 0.19 1.95; O -1.25 1.95 0.26; H 0.79 0.84 2.63; Si 1.49 -2.51 -0.10; O 2.52 -1.68 0.91; Si 2.00 -1.11 2.32; Si -2.30 2.18 -1.03; Si -0.48 3.13 1.15; O 0.97 3.19 0.49; Si 1.49 0.47 -2.99; O -1.71 1.70 -2.44; H -1.55 -1.29 -2.82"}, "highest_top": {"distance_from_the_lowest_site_Å": 2.0, "film's_bonds_changed_since_then": {"broken": {"H–H": 1}, "made": {"O–H": 1}}, "neighbours_Å": "H 1.76, O 1.92, O 2.19, O 2.27, O 2.52", "guest's_Bader_charge_e": 1.27, "cell's_moment_μB": 4.0, "guest's_Hirshfeld_moment_μB": 3.5, "highest_filled_level": {"over_the_film's_valence_edge_eV": 3.68, "share_on_the_guest": 0.26}, "lowest_empty_level": {"over_the_film's_valence_edge_eV": 5.36, "share_on_the_guest": 0.87}, "film's_strain_energy_eV": 6.4, "atoms_within_3.6_Å_of_the_guest_xyz": "H -1.58 -0.72 0.32; O -0.53 -0.62 -1.74; O -0.22 -0.53 2.11; O -0.91 2.07 0.22; O 1.37 1.84 -1.03; O 0.56 -2.46 0.54; H -1.91 -1.94 -0.25; Si 0.59 2.68 0.12; H -0.17 0.02 2.90; Si 0.35 -2.09 2.11; O 1.36 2.21 1.48; Si -0.19 -0.54 -3.27; Si -2.45 2.13 0.80; Si -0.37 -3.42 -0.46; Si 1.29 1.86 -2.68; O -1.89 -2.93 -0.53; O -3.38 1.06 0.02"}, "hops": [{"top_eV": 2.05, "top_is": "the highest point of a pull or a band, as no saddle converged", "neighbours_at_the_top_Å": "O 1.87, O 1.90, O 2.17, O 2.32", "next_site_eV": 0.82, "neighbours_there_Å": "H 1.61, O 1.88, O 2.20, O 2.30, O 2.37", "guest_moves_Å": 0.4, "film's_largest_move_Å": 3.1, "lesser_sites_passed": 1}, {"top_eV": 2.53, "top_is": "the highest point of a pull or a band, as no saddle converged", "neighbours_at_the_top_Å": "H 1.76, O 1.92, O 2.19, O 2.27, O 2.52", "next_site_eV": 1.14, "neighbours_there_Å": "H 1.61, O 1.90, O 2.27, O 2.35", "guest_moves_Å": 2.9, "film's_largest_move_Å": 5.0, "lesser_sites_passed": 1}, {"top_eV": 2.38, "neighbours_at_the_top_Å": "H 1.58, O 2.05, O 2.06", "next_site_eV": 1.09, "neighbours_there_Å": "H 1.61, O 1.98, O 2.19, O 2.27", "guest_moves_Å": 1.5, "film's_largest_move_Å": 4.0, "lesser_sites_passed": 1}, {"top_eV": 2.27, "neighbours_at_the_top_Å": "H 1.57, O 2.07, O 2.27, O 2.28, O 2.30", "next_site_eV": 1.91, "neighbours_there_Å": "H 1.61, O 2.15, O 2.21, O 2.22, O 2.40", "guest_moves_Å": 4.1, "film's_largest_move_Å": 5.7, "lesser_sites_passed": 3}, {"top_eV": 2.3, "neighbours_at_the_top_Å": "H 1.58, O 2.07, O 2.48", "next_site_eV": 2.11, "neighbours_there_Å": "H 1.60, O 2.11, O 2.23, O 2.26", "guest_moves_Å": 1.8, "film's_largest_move_Å": 0.4}, {"top_eV": 2.34, "neighbours_at_the_top_Å": "H 1.64, O 2.19, O 2.22, O 2.30, O 2.30", "next_site_eV": 1.29, "neighbours_there_Å": "H 1.68, O 1.89, O 2.28, O 2.36, O 2.37, O 2.44", "guest_moves_Å": 1.9, "film's_largest_move_Å": 1.4, "lesser_sites_passed": 1}], "film's_bonds_changed_at_the_end": {"broken": {"O–H": 1, "H–H": 1}, "made": {"O–H": 2}}, "lasting_change_in_the_film_eV": -4.71}}}, "doubts": ["Some of these results are doubtful; see the notes after them."], "notes_on_the_results": {"doubts": ["The highest top in cell 3 is the highest point of a pull or a band, as no saddle converged, so it's rough."]}, "run_times": ["further relaxations at one charge, in r²SCAN at the searches' cutoff, in our DFT code, 3 runs (118 atoms): 189 to 212 s each on one H100.", "a stretch of the search for hops, in r²SCAN at the searches' cutoff, in our DFT code, 11 runs (118 atoms): 518 to 4,237 s each on one H100.", "searches for saddles and their ends with a learned potential, and not DFT, 8 runs (118 atoms): 248 to 901 s each on one shared H100.", "saddles from proposed paths, in r²SCAN at the searches' cutoff, in our DFT code, 4 runs (118 atoms): 241 to 924 s each on one H100.", "relaxations of the film with the guest taken out, in r²SCAN at the searches' cutoff, in our DFT code, 4 runs (117 atoms): 273 to 624 s each on 4 vCPUs (AMD EPYC 9755).", "single points in r²SCAN, with the search for lower states, in our DFT code, 13 runs (117 to 118 atoms): 67 to 1,535 s each on 8 vCPUs (AMD EPYC 9755).", "bands that could complete a lower chain, in r²SCAN at the searches' cutoff, in our DFT code (118 atoms): 186 s on one H100.", "single points in r²SCAN, then r²SCAN+rVV10, then PBEsol, with the search for lower states, in our DFT code, 8 runs (118 atoms): 347 to 601 s each on 8 vCPUs (AMD EPYC 9755).", "single points in HSE06, then DD-PBE0, with the search for lower states, in our DFT code, 8 runs (118 atoms): 33 to 74 s each on one H100."]}